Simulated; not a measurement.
{"formula": "Ca2VO4Cl", "space_group": "Pbcm", "property": "point defect", "of": {"defect": "O vacancy", "site": ["O", "8e", 0.464, 0.231, 0.624]}, "method": {"name": "DD-RSH-CAM supercell at one k-point, with the atoms held where r²SCAN left them after a search in PBEsol, and corrected for its size", "program": "Our DFT code for the hybrid's energies, with VASP 6.6.1 for the search and the defect's orbitals, our DFT code for the band gap and the permittivities, and pydefect 0.10.1 for the correction", "known_error": "Seven anion vacancies' levels were 0.2 eV from measured ones on average. Those checks against measurement, and any on this hybrid's levels in the notes, took its energies from VASP, and weren't repeated with our DFT code's, which are used here."}, "notes": ["Only the nearest neighbours are listed, so longer bonds may be left out.", "The remaining notes are on the crystal's structure and ground state.", "In our tests on thirteen oxides of pentavalent V, the gap in r²SCAN was from 13% narrower than the measured one to 30% wider, and more often wider."], "caution": "Some of these results are doubtful; see the notes after them.", "values": {"host_band_gap_eV": 6.8, "stable_charges": [2, 1, 0], "further_charges_may_be_stable": true, "transition_levels": [{"charges": "+2/+1", "above_valence_band_eV": 2.87, "below_conduction_band_eV": 3.93}, {"charges": "+1/0", "above_valence_band_eV": 4.44, "below_conduction_band_eV": 2.36}]}, "structure": {"cell": {"a": 6.291, "b": 7.13, "c": 11.036}, "sites": [["Ca", "4c", 0.1207, 0.25, 0], ["Ca", "4d", 0.3603, 0.528, 0.25], ["V", "4c", 0.6258, 0.25, 0], ["O", "8e", 0.2107, 0.5651, 0.0286], ["O", "8e", 0.464, 0.231, 0.624], ["Cl", "4d", 0.0146, 0.808, 0.25]], "relaxed_in": "r²SCAN", "starting_structure": "a measured one from the Crystallography Open Database"}, "ground_state": {"method": "r²SCAN", "program": "our DFT code", "energy_above_hull_meV_per_atom": 0, "magnetic_order": "none"}, "notes_on_the_results": {"notes": ["Charges from +2 to 0 were calculated, in a supercell of 64 atoms whose images lie 9.5 Å apart. There, at one mean-value k-point, away from Γ, VASP relaxed seven defect structures with PBEsol, and then, with r²SCAN, the best at each charge that the defect held. A relaxation stops, often at its first step in the second functional, once it is predicted to gain under 4 meV more in the first or 8 meV in the second, and that gain is counted. One that runs out of steps may have up to 50 meV left. The size correction (after Kumagai and Oba) uses a static permittivity of 8.7 to 11.1 by axis. Of two sites it is on the one that is lowest at a charge of +2, by 0.07 eV in PBEsol. Its other charges were started only there, and on another site its levels may differ.", "VASP then ran DD-RSH-CAM on three of the defect's structures and on the perfect cell, with the atoms held. Those are the states that were stable in r²SCAN or might become so, and the hybrid hasn't tested any other charge. The valence-band top is the perfect cell's highest level, moved by r²SCAN's step from its k-point to the true top, and the gap of 6.8 eV is DD-RSH-CAM's by our DFT code. DD-RSH-CAM's share of exact exchange falls from 100% at short range to 30% at long range, which is the inverse of the crystal's electronic permittivity, and is half way between at 0.3 Å. Where a band edge is made of d levels whose shell isn't full, DD-RSH-CAM's gap can be far too wide: by 1 to 3 eV in the monoxides from MnO to NiO (Liu et al., 2020, J. Phys.: Condens. Matter 32, 015502). In our tests it is 0.7 eV too wide in TiO₂, whose shell is empty, and in LiCoO₂, whose cobalt has no moment, it is 6.5 eV where HSE06 gives 4.2. Our DFT code then ran each of VASP's DD-RSH-CAM supercells again, with its own PAW files, starting from VASP's spins, and sought no other spin. The hybrid's energies and forces, the potentials for its size corrections and the perfect cell's levels are all our DFT code's. VASP's runs give only the shapes and heights of the defect's orbitals, which decide whether a state counts, and the atoms' shares of the spin.", "As the Fermi level rises through the gap, the defect's charge goes from +2 to +1, then 0. (+2/+1) lies 2.87 eV above the valence-band top and 3.93 eV below the conduction-band bottom. (+1/0) lies 4.44 eV above the valence-band top and 2.36 eV below the conduction-band bottom. No negative state was found to be stable in the gap.", "Counting from the valence-band top, the study from r²SCAN's energies, in HSE06's gap of 4.9 eV, has (+2/+1) at 2.59 eV; (+1/0) at 3.33 eV. That puts (+2/+1) 2.34 eV and (+1/0) 1.60 eV below HSE06's conduction-band bottom.", "At a charge of +2, one O atom nearby moves 1.2 Å, to lie between two empty sites, and then has 2 V at 1.89 to 1.92 Å and 2 Ca at 2.46 Å, while one other O atom moves 0.9 Å towards the site. At a charge of +1, with one unpaired electron and 92% of the atoms' spin on one V, one O atom nearby moves 1.1 Å, to lie between two empty sites, and then has 2 V at 1.84 to 2.06 Å and 2 Ca at 2.39 to 2.46 Å. At a charge of 0, its nearest V (at first 1.71 Å away) moves about 0.1 Å outwards.", "At a charge of +2, DD-RSH-CAM leaves a force of 2.0 eV/Å, net of any in the perfect cell, on an atom, so that state might gain up to some tenths of an eV by relaxing.", "No run was made at a negative charge, since the search stops where PBEsol shows no level of the defect's own for more electrons, so such a state isn't ruled out."]}, "run_times": {"this_property": ["Our DFT code, r²SCAN DFPT permittivity and Born charges with their ground state (32 atoms, 24 k-points, further k-points of its own for the field's response): 23 s on 16 vCPUs (AMD EPYC).", "Our DFT code, RPA@r²SCAN dielectric matrix at one q-point with its ground state (32 atoms, 2 k-points, 2,065 empty bands, 150 eV screening cutoff): 2.4 min on 16 vCPUs (Intel Xeon).", "Our DFT code, DD-RSH-CAM single point (32 atoms, 12 k-points): 3.8 min on 16 vCPUs (Intel Xeon).", "Our DFT code, DD-RSH-CAM's screened stand-in single point with band energies (32 atoms, 12 k-points, bands at 1 k-point): 2.0 min on 16 vCPUs (AMD EPYC).", "Our DFT code, r²SCAN single point (32 atoms, 24 k-points): 44 s on 4 vCPUs (Intel Xeon).", "Our DFT code, HSE06 single point with band energies (32 atoms, 12 k-points, bands at 1 k-point): 3.4 min on 16 vCPUs (Intel Xeon).", "Our DFT code, r²SCAN single point with band energies (32 atoms, 54 k-points, bands at 4 k-points): 11 s on 16 vCPUs (Intel Xeon).", "Our DFT code, r²SCAN DFPT Γ-point phonons, permittivity and Born charges with their ground state (32 atoms, 24 k-points, further k-points of its own for the field's response): 2.1 min on 16 vCPUs (Intel Xeon).", "pydefect, finite-size charge corrections, 11 runs: 2 to 4 s each on 4 vCPUs, summing to 33 s.", "Our DFT code, DD-RSH-CAM single point of a supercell, 4 runs (1 k-point): from 3.3 min to 14 min (both of those: 63 atoms) on 4 vCPUs (Intel Xeon), summing to 31 min.", "Its runs, timed or not, include those on the perfect crystal, and the semilocal search for the defect's structures."]}}